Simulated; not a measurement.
{"formula": "NaF", "space_group": "Fm-3m", "property": "sound speeds, the Debye temperature, and rough estimates of the thermal conductivity", "method": {"name": "Christoffel's equation for sound, starting from the crystal as relaxed in revTPSS", "program": "VASP 6.6.1", "run_in": "revTPSS", "by_quantity": ["Debye temperature, longitudinal speed of sound, transverse speed of sound: revTPSS, from the elastic constants"], "in_general": "The elastic constants, from strained cells in the ground state's own method, give the speeds and the Debye temperature. Cahill's model gives the conductivity of a glass, and Slack's formula a rough one for the crystal, with no scattering calculated and the anharmonicity guessed from Poisson's ratio. In our test on 51 measured crystals, with r²SCAN's elastic constants, Slack's was typically off by a factor of 2.6, either way. The ground state's own program gives the stresses. Our own scripts fit the elastic constants to them, and apply the published formulas."}, "structure": {"cell": {"a": 4.667}, "sites": [["Na", "4a", 0, 0, 0], ["F", "4b", 0.5, 0.5, 0.5]], "relaxed_in": "revTPSS", "starting_structure": "a measured one from the Crystallography Open Database"}, "values": {"longitudinal_sound_speed_of_a_polycrystal_in_km/s": 5.58, "shear_sound_speed_of_a_polycrystal_in_km/s": 3.37, "Debye_mean_of_the_sound_speeds_in_km/s": 3.72, "highest_sound_speed_in_any_direction_in_km/s": 5.81, "lowest_sound_speed_in_any_direction_in_km/s": 3.2, "acoustic_impedance_of_a_polycrystal_in_MRayl": 15.3, "Debye_temperature_from_the_elastic_constants_in_K": 475, "least_lattice_thermal_conductivity_at_300_K_by_Cahill's_model_in_W/(m_K)": 1.09, "lattice_thermal_conductivity_at_300_K_by_Slack's_formula_in_W/(m_K)": 20.2}, "notes_on_the_results": {"notes": ["Sound, from the elastic constants by VASP's revTPSS: in a polycrystal 5.58 km/s lengthwise and 3.37 in shear, from a bulk modulus of 43.9 GPa, a shear modulus of 31.2 GPa and a density of 2.74 g/cm³. Its acoustic impedance is 15.3 MRayl.", "The three waves' speeds in km/s are 5.81, 3.20 and 3.20 along a. Over all directions they range from 3.20 to 5.81.", "Debye temperature: 475 K, from a mean speed of 3.72 km/s, which is over the single crystal's directions and weights the slowest waves most.", "Cahill's model gives 1.09 W/(m K) at 300 K for the conductivity that its lattice would have as a glass, which is roughly the least that it could have.", "Slack's formula gives 20 W/(m K) at 300 K, for 2 atoms in the primitive cell and a Grüneisen parameter of 1.34, which is only guessed from Poisson's ratio, 0.21. No scattering of phonons was calculated."]}, "run_times": {"this_calculation": ["The learned potential PET-OMat, finite-difference Hessian to precondition DFT's relaxation, 2 runs (2 atoms): 1 s each on 4 vCPUs (AMD EPYC).", "VASP, revTPSS relaxation in a fixed cell for the elastic constants, 2 runs (2 atoms, 9×9×9 k-mesh, 1 step): 27 s each on 4 vCPUs (AMD EPYC).", "Together these used 3.7 vCPU-minutes."]}}